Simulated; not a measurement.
{"formula": "PaNH2", "space_group": "Pmmn", "property": "band gap", "method": {"name": "HSE06, without phonons or spin–orbit coupling, but for the values that name the coupling", "program": "dft", "known_error": "In our three tests on gaps that end in an empty f level, HSE06 without spin–orbit coupling lay 0 to 1.1 eV above the measured optical gap."}, "notes": ["HSE06's band edges were sought on its k-mesh, at points where the ground state's bands lie at or near their edges, and where its own levels pointed to a narrower gap. So a place that symmetry doesn't fix is usually taken from those bands, and is only rough.", "The change that spin–orbit coupling makes to the gap is from HSE06 made self-consistent with it.", "Coordinates of k are in the reciprocal axes of the conventional cell.", "The remaining notes are on the crystal's structure and ground state.", "Few compounds of Pa have been made, so a missing competing phase is likelier than usual.", "The ground state's two gaps alone don't show whether spin–orbit coupling has inverted the bands."], "values": {"band_gap_eV": 0.83, "gap_type": "indirect", "valence_top_at": "near k = (0, 0, 0.2)", "conduction_bottom_at": "near k = (0.18, 0, 0.48)", "least_direct_gap_eV": 0.9, "least_direct_gap_at": "near k = (0, 0, 0.22)", "band_gap_with_spin_orbit_eV": 0.84, "least_direct_gap_with_spin_orbit_eV": 0.96}, "structure": {"origin_choice": 2, "cell": {"a": 3.71, "b": 4.204, "c": 5.25}, "sites": [["Pa", "2a", 0.25, 0.25, 0.2228], ["N", "2b", 0.25, 0.75, 0.0381], ["H", "4e", 0.25, 0.5152, 0.5953]], "relaxed_in": "r²SCAN", "starting_structure": "a calculated one from the Alexandria database"}, "ground_state": {"method": "r²SCAN", "program": "dft", "energy_above_hull_meV_per_atom": 0, "band_gap_eV": 0.4, "band_gap_with_spin_orbit_eV": 0.41, "magnetic_order": "none"}, "run_times": {"this_property": ["HSE06 single point with band energies (8 atoms, 216 k-points, bands at 7 k-points): 67 s on 16 vCPUs (AMD EPYC).", "HSE06 single point (8 atoms, 216 k-points): 22 s on 16 vCPUs (AMD EPYC).", "HSE06+SOC single point with band energies (8 atoms, 216 k-points, bands at 4 k-points): 4.9 min on 16 vCPUs (AMD EPYC).", "Together these used 1.7 vCPU-hours."]}}